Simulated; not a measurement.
{"material": "amorphous SiO₂/largely crystalline HfO₂ with an oxide layer of 75% Gd and 25% Sr", "family": "dipole layers between amorphous silica and largely crystalline hafnia", "design": {"dopant": "Sr", "codopant": "Gd", "share": 75}, "added_cations_1e14_per_cm2": {"Gd": 5.44, "Sr": 1.81}, "method": "Learned potentials made this structure. NEP89 quenched the two films, and PET-MAD relaxed them, and then, with every mass set to 25 u, melted the middle of the stack at 5000 K, held it at 3200 K for 4.5 ps, cooled it to 1400 K in 9 ps and then to 100 K, and relaxed it. r²SCAN in VASP at 420 eV (PAW, Γ point, dipole correction) then relaxed it for up to 12 steps, towards 0.12 eV/Å. Atoms tagged 0 stayed where the potentials put them, and those tagged 2 moved as one body. A threshold shift is the vacuum step of a blank, which is the same stack with a layer of HfO₂, less this stack's. The learned potential is poor for open 4f shells, so it melted Y in place of Gd, and only the DFT relaxation tells the two apart. There Gd is trivalent, with its 4f electrons held in the core, so their levels are left out of the gap. Our DFT code has no PAW file of Eu, Gd or Yb with 4f in the core, so VASP calculated these cells. The undoped ones are our DFT code's.", "check_against_measurements": "This method missed its check: for six elements, differences between mean shifts were 0.32 V off, where 0.25 was allowed and predicting no change gives 0.44. That supports a large change's direction, and not its size. The other quantities are unchecked. Measured with Gd alone, in other stacks: about −0.35 V from a cap of unknown dose, though +0.11 V without the gate's silicon overlayer (Caraveo-Frescas et al., Applied Physics Letters, 2012). Measured with Sr alone, in other stacks: the most negative of five caps of unknown dose (Kirsch et al., Applied Physics Letters, 2008), whose shifts were 0.25 to 0.6 V in size (Sivasubramani et al., VLSI Symposium 2007).", "limits": "There is no silicon channel, gate metal or fixed charge, and the layer was put at the interface by hand. The potentials have no explicit long-range electrostatics. PET-MAD's energies favour large dipoles more than r²SCAN's do, so it probably exaggerates differences between layers. The slab's free faces can set its gap. The melt's height is fixed by an assumed volume for each oxide, which the added thickness mostly repeats.", "note": "This is one small glass. Its step scatters from glass to glass by 0.6 to 1.2 V, depending on the layer, so only the mean of many is a prediction. A state's shares are of its weight inside VASP's PAW spheres, and another division would give other shares.", "zero_of_the_shifts": "The blank only adds HfO₂ to HfO₂, which should shift nothing, yet its vacuum step lies 0.26 ± 0.05 V from that of the stack with no layer, for an unknown cause. So the zero of these shifts is unsure by about that much, and those from the blank were mostly more negative than the measured ones.", "threshold_shift_of_all_cells_V": {"mean": -0.618, "standard_error": 0.074, "cells": 128, "mean_from_the_stack_with_no_layer": -0.353}, "r2SCAN": {"vacuum_step_hafnia_less_silica_eV": -2.163, "slab_gap_eV": 3.336, "highest_filled_state_shares": {"O": 0.97, "Si": 0.01, "Hf": 0.0, "Gd": 0.0, "Sr": 0.01}, "lowest_empty_state_shares": {"O": 0.15, "Si": 0.0, "Hf": 0.85, "Gd": 0.0, "Sr": 0.0}, "threshold_shift_V": 0.308, "largest_force_left_eV_per_angstrom": 0.46, "dopants": {"Gd": {"effective_coordination_number": 5.05, "oxygen_bond_angstrom": 2.286, "share_of_its_oxygens_on_Si": 0.61, "share_of_its_oxygens_on_Hf": 0.48}, "Sr": {"effective_coordination_number": 5.75, "oxygen_bond_angstrom": 2.547, "share_of_its_oxygens_on_Si": 0.77, "share_of_its_oxygens_on_Hf": 0.31}}, "Si_O_Si_bridges": 39, "oxygens_on_one_Si": 18, "O_O_bonds": 0}, "structure_from_the_learned_potentials": {"cell_angstrom": [10.5, 10.5, 29.0], "elements": "O O O O O O O O O O Si O O Si O Si O Si Si Si O O Si O Si Si O O O O O O O O O Si Si Si Si O O O O Si Si Si Si O O O O O O Si O Si Si Si O Si Si O O O Si O O O O O O O Hf O O Hf O O O Hf Hf O Hf O Hf Hf Hf Hf O Hf O O Hf O O O Hf Hf Hf O O O O O O O O O O O O Hf Hf O Hf Hf O O O Hf O O Hf O O O O O Hf O O O O O O Hf O O Hf O O O O Hf O Gd Sr O O Gd O O Gd O O O O O Gd O Sr Gd Gd", "tags": "0000001010011001100101110011100000010111111100110101001010111010101111111112112222111122112121221122222111122212112212111111212121221221221122221111111111111111111", "positions_angstrom": [[5.554, 1.892, 6.138], [6.562, 4.452, 5.63], [10.26, 9.547, 7.576], [0.335, 1.472, 8.695], [4.855, 10.169, 7.503], [3.696, 0.195, 5.162], [10.293, 4.435, 10.135], [0.95, 10.071, 5.249], [0.198, 3.939, 14.624], [6.982, 8.707, 7.604], [5.445, 3.518, 6.433], [0.929, 9.101, 12.936], [4.454, 0.635, 11.409], [2.313, 3.588, 6.066], [0.058, 5.784, 7.841], [4.706, 6.687, 9.832], [2.59, 8.593, 11.019], [0.138, 5.9, 6.227], [1.889, 1.726, 8.298], [3.157, 5.475, 16.54], [4.656, 7.613, 8.408], [0.774, 6.875, 10.178], [1.473, 9.702, 11.507], [7.804, 3.686, 9.663], [2.177, 0.62, 5.622], [10.296, 10.442, 8.904], [1.499, 1.842, 14.987], [4.934, 7.099, 11.362], [9.027, 0.608, 15.279], [8.821, 9.131, 5.545], [3.919, 3.954, 5.975], [5.776, 3.847, 8.023], [0.394, 7.495, 5.877], [2.238, 0.575, 7.231], [6.264, 9.827, 5.363], [5.803, 10.325, 11.261], [7.304, 8.705, 5.99], [3.186, 1.59, 11.102], [10.147, 5.956, 9.443], [7.958, 4.367, 16.761], [8.854, 0.17, 9.664], [5.962, 5.628, 9.77], [3.189, 6.066, 9.951], [1.725, 3.442, 14.959], [7.601, 5.665, 6.073], [6.919, 4.729, 8.827], [8.622, 0.756, 11.175], [6.023, 9.33, 12.532], [7.612, 5.646, 7.695], [1.962, 0.736, 11.834], [9.173, 5.46, 5.626], [7.014, 0.896, 11.275], [2.057, 3.175, 7.614], [10.387, 9.056, 6.033], [0.612, 9.774, 10.132], [5.102, 0.3, 6.019], [5.335, 9.02, 14.027], [5.566, 8.991, 8.369], [2.274, 6.454, 12.427], [2.198, 7.008, 10.881], [8.972, 3.789, 10.779], [7.103, 7.134, 5.536], [7.873, 2.853, 14.066], [1.957, 2.213, 5.2], [7.557, 4.347, 13.511], [1.336, 4.87, 5.716], [5.877, 9.44, 9.894], [6.008, 4.707, 13.288], [3.429, 3.079, 11.534], [8.72, 6.486, 9.898], [2.889, 1.516, 9.515], [9.295, 2.284, 11.353], [4.858, 3.04, 17.916], [10.305, 4.344, 18.039], [8.472, 7.147, 20.115], [1.368, 7.289, 22.305], [5.055, 9.941, 19.492], [8.494, 4.639, 19.883], [8.368, 5.924, 23.781], [10.118, 4.624, 23.41], [4.871, 2.04, 22.308], [4.871, 5.921, 23.777], [10.206, 5.714, 19.673], [4.972, 2.284, 16.129], [1.419, 3.09, 18.588], [8.544, 8.203, 18.214], [6.616, 9.873, 23.407], [6.621, 4.628, 23.408], [10.061, 1.918, 18.222], [6.547, 0.669, 19.683], [6.617, 8.4, 22.015], [6.0, 7.631, 14.481], [1.367, 2.038, 22.309], [1.38, 7.078, 20.11], [1.367, 8.729, 23.83], [8.366, 0.671, 23.785], [2.997, 5.809, 19.763], [9.915, 0.557, 19.632], [10.116, 9.875, 23.408], [3.119, 3.15, 22.024], [10.118, 3.15, 22.022], [8.365, 8.73, 23.827], [4.872, 3.481, 23.835], [3.331, 4.078, 18.849], [2.062, 4.162, 16.508], [2.594, 6.457, 17.777], [1.347, 1.563, 20.091], [4.865, 0.671, 23.78], [10.118, 8.4, 22.018], [3.118, 8.402, 22.018], [9.233, 0.07, 12.501], [8.368, 7.288, 22.303], [2.044, 7.686, 14.088], [1.384, 8.992, 15.933], [4.867, 7.289, 22.303], [3.119, 4.624, 23.41], [0.231, 7.049, 14.665], [1.369, 5.92, 23.778], [8.072, 9.924, 19.224], [6.715, 5.868, 19.7], [1.279, 4.456, 20.079], [10.172, 6.901, 17.956], [1.365, 8.273, 17.787], [6.878, 6.977, 18.033], [8.369, 3.481, 23.835], [8.348, 1.833, 20.2], [10.116, 5.872, 21.823], [8.503, 8.083, 16.23], [8.368, 2.038, 22.31], [4.884, 1.952, 20.083], [1.368, 3.478, 23.838], [3.111, 0.623, 21.824], [6.291, 4.133, 18.881], [3.118, 5.873, 21.824], [10.114, 0.622, 21.825], [3.347, 0.474, 19.657], [4.868, 8.729, 23.831], [6.615, 0.623, 21.824], [8.367, 3.316, 18.38], [10.364, 9.408, 18.539], [1.365, 0.67, 23.782], [6.62, 5.873, 21.82], [6.621, 3.151, 22.021], [3.117, 9.876, 23.408], [4.829, 6.624, 20.13], [6.924, 1.451, 15.596], [3.304, 0.43, 15.732], [2.592, 9.489, 18.617], [3.698, 8.972, 14.053], [9.919, 1.879, 13.819], [2.925, 3.989, 14.11], [3.071, 1.715, 18.055], [3.968, 4.861, 12.5], [8.383, 4.576, 12.089], [8.114, 5.572, 14.442], [6.841, 1.771, 17.943], [3.068, 6.433, 15.268], [4.682, 4.982, 16.774], [6.516, 6.165, 15.943], [5.73, 10.284, 14.979], [7.275, 6.976, 11.768], [9.759, 9.117, 14.768], [9.815, 5.483, 15.918]]}, "structure_after_r2SCAN": {"cell_angstrom": [10.5, 10.5, 29.0], "elements": "O O O O O O O O O O Si O O Si O Si O Si Si Si O O Si O Si Si O O O O O O O O O Si Si Si Si O O O O Si Si Si Si O O O O O O Si O Si Si Si O Si Si O O O Si O O O O O O O Hf O O Hf O O O Hf Hf O Hf O Hf Hf Hf Hf O Hf O O Hf O O O Hf Hf Hf O O O O O O O O O O O O Hf Hf O Hf Hf O O O Hf O O Hf O O O O O Hf O O O O O O Hf O O Hf O O O O Hf O Gd Sr O O Gd O O Gd O O O O O Gd O Sr Gd Gd", "tags": "0000001010011001100101110011100000010111111100110101001010111010101111111112112222111122112121221122222111122212112212111111212121221221221122221111111111111111111", "positions_angstrom": [[5.554, 1.892, 6.138], [6.562, 4.452, 5.63], [10.26, 9.547, 7.576], [0.335, 1.472, 8.695], [4.855, 10.169, 7.503], [3.696, 0.195, 5.162], [10.376, 4.443, 10.092], [0.95, 10.071, 5.249], [0.499, 3.908, 14.349], [6.982, 8.707, 7.604], [5.445, 3.518, 6.433], [0.993, 9.22, 12.919], [4.452, 0.698, 11.44], [2.313, 3.588, 6.066], [0.058, 5.784, 7.841], [4.725, 6.693, 9.819], [2.625, 8.648, 10.971], [0.138, 5.9, 6.227], [1.889, 1.726, 8.298], [3.374, 5.49, 16.274], [4.656, 7.613, 8.408], [0.812, 6.911, 10.164], [1.535, 9.768, 11.464], [7.877, 3.663, 9.546], [2.177, 0.62, 5.622], [10.296, 10.442, 8.904], [1.662, 1.781, 14.982], [4.98, 7.18, 11.324], [9.277, 0.443, 15.018], [8.821, 9.131, 5.545], [3.919, 3.954, 5.975], [5.776, 3.847, 8.023], [0.394, 7.495, 5.877], [2.238, 0.575, 7.231], [6.264, 9.827, 5.363], [5.831, 10.46, 11.165], [7.304, 8.705, 5.99], [3.21, 1.682, 11.079], [10.199, 5.973, 9.429], [8.209, 4.424, 16.525], [8.811, 0.155, 9.553], [5.976, 5.608, 9.803], [3.22, 6.076, 9.96], [1.96, 3.358, 14.842], [7.601, 5.665, 6.073], [6.919, 4.729, 8.827], [8.579, 0.79, 11.029], [6.223, 9.463, 12.385], [7.612, 5.646, 7.695], [1.957, 0.835, 11.817], [9.173, 5.46, 5.626], [6.99, 1.092, 11.106], [2.057, 3.175, 7.614], [10.387, 9.056, 6.033], [0.594, 9.808, 10.156], [5.102, 0.3, 6.019], [5.559, 9.036, 13.836], [5.566, 8.991, 8.369], [2.326, 6.52, 12.414], [2.233, 7.042, 10.873], [9.048, 3.751, 10.657], [7.103, 7.134, 5.536], [8.18, 2.852, 13.932], [1.957, 2.213, 5.2], [7.77, 4.339, 13.413], [1.336, 4.87, 5.716], [5.868, 9.519, 9.854], [6.198, 4.716, 13.397], [3.456, 3.184, 11.466], [8.773, 6.501, 9.873], [2.904, 1.519, 9.506], [9.387, 2.24, 11.221], [5.103, 3.115, 17.682], [10.522, 4.397, 17.835], [8.712, 7.229, 19.846], [1.619, 7.374, 22.008], [5.287, 10.137, 18.956], [8.721, 4.73, 19.635], [8.619, 6.008, 23.484], [10.369, 4.708, 23.113], [5.121, 2.124, 22.011], [5.121, 6.005, 23.48], [10.425, 5.785, 19.41], [5.237, 2.288, 15.944], [1.654, 3.172, 18.352], [8.756, 8.274, 17.938], [6.867, 9.957, 23.11], [6.872, 4.712, 23.111], [10.302, 1.976, 17.937], [6.802, 0.753, 19.389], [6.868, 8.485, 21.718], [6.321, 7.643, 14.117], [1.618, 2.123, 22.012], [1.62, 7.146, 19.809], [1.618, 8.814, 23.533], [8.617, 0.755, 23.488], [3.251, 5.863, 19.483], [10.162, 0.619, 19.325], [10.367, 9.959, 23.111], [3.37, 3.234, 21.727], [10.369, 3.235, 21.725], [8.616, 8.814, 23.53], [5.122, 3.565, 23.537], [3.578, 4.121, 18.634], [2.227, 4.214, 16.334], [2.847, 6.487, 17.514], [1.576, 1.689, 19.834], [5.116, 0.755, 23.483], [10.369, 8.484, 21.721], [3.369, 8.486, 21.721], [9.118, -0.039, 12.301], [8.618, 7.373, 22.006], [2.2, 7.855, 14.082], [2.116, 8.876, 15.93], [5.118, 7.373, 22.006], [3.37, 4.708, 23.113], [0.375, 7.271, 14.636], [1.62, 6.004, 23.481], [8.304, 10.001, 18.959], [6.952, 5.937, 19.434], [1.531, 4.565, 19.809], [10.382, 6.974, 17.704], [1.615, 8.294, 17.725], [7.085, 7.042, 17.82], [8.62, 3.566, 23.538], [8.613, 1.913, 19.919], [10.366, 5.956, 21.525], [8.51, 8.088, 15.998], [8.619, 2.122, 22.013], [5.158, 2.04, 19.85], [1.618, 3.562, 23.54], [3.362, 0.707, 21.526], [6.537, 4.206, 18.618], [3.369, 5.958, 21.527], [10.365, 0.706, 21.528], [3.588, 0.59, 19.393], [5.119, 8.813, 23.534], [6.866, 0.707, 21.527], [8.61, 3.393, 18.152], [10.549, 9.483, 18.213], [1.616, 0.754, 23.485], [6.871, 5.957, 21.523], [6.872, 3.236, 21.724], [3.368, 9.96, 23.111], [5.068, 6.699, 19.864], [7.187, 1.424, 15.412], [3.584, 0.414, 15.59], [2.69, 9.519, 18.737], [3.936, 8.988, 13.843], [10.241, 1.748, 13.614], [3.272, 3.753, 14.089], [3.284, 1.792, 17.806], [4.097, 4.94, 12.545], [8.4, 4.541, 11.918], [8.427, 5.615, 14.216], [7.132, 1.861, 17.705], [3.275, 6.34, 14.923], [4.888, 4.99, 16.544], [6.772, 6.211, 15.715], [5.98, 10.202, 14.894], [7.309, 6.97, 11.664], [9.432, 8.982, 14.209], [10.122, 5.478, 15.686]]}, "run_times": ["melt and quench of 2 cells with the learned potential PET-MAD, 64 runs (163 atoms): 2,127 to 6,183 s each on 4 vCPUs (AMD EPYC, Intel Xeon).", "r²SCAN relaxation in VASP, 128 runs (163 atoms): 764 to 6,133 s each on 16 vCPUs (AMD EPYC, Intel Xeon).", "HSE06 single point in VASP, 4 runs (163 atoms): 1,410 to 1,821 s each on 16 vCPUs (AMD EPYC, Intel Xeon)."]}